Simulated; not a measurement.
{"formula": "TlCoPaS3", "space_group": "Cmcm", "property": "orbital make-up of the electronic states", "method": {"name": "r²SCAN, with Löwdin's projections of the states", "program": "our DFT code", "known_error": "In our tests on 61 crystals, our DFT code and VASP agreed within 0.05 eV on a centre and 1 point on a share nine times in ten, but another choice of orbitals often changes a share by 10 to 60% of itself, and typically moves a centre by 0.1 eV, or by 0.3 for an early metal's d and 0.7 for a metal's p."}, "notes": ["Our DFT code projects the states on free atoms' orbitals, made orthogonal by Löwdin's method, and our own script averages over energy, so counts and shares are approximate.", "A shell's centre is the mean energy of the middle 80% of its filled states, over all its element's atoms, and its marks are the means around their 10% and 90% points. Its count includes its share of the bonds, so a formally empty shell has one too.", "Energies are from the Fermi level, and states are counted down to −12 eV, or −17 for Tl 6s, Tl 6p, Pa 6d and S 3p. A shell may have gaps between its marks, so its centre is a mean and needn't be a level. Weight in a distant band can pull a mark far out, and the centre too.", "In reality the 5f states of Pa are much changed by spin–orbit coupling and by correlation, which are left out, so their figures are only a rough guide.", "Densities of states are of both spins, and are converged to about 5%, except beside narrow peaks and in dips. Those at the Fermi level are averaged over about 0.1 eV, so beside a steep edge they take in its tail.", "The rest of the states lies in shells that aren't named, such as most elements' outer s, or in no orbital, as between the atoms. Most metals' empty p shells aren't projected on, so their neighbours' counts and shares take in part of that weight.", "The d shell of Pa is wide enough to take in part of the neighbours' states, so its weight in the filled states and at the Fermi level can be too high.", "These states are calculated without spin–orbit coupling, which would split Tl 6p.", "The remaining notes are on the crystal's structure and ground state.", "Few compounds of Pa have been made, so a missing competing phase is likelier than usual.", "A partly filled 5f shell has several states in r²SCAN, and a calculation can end in one that is up to 0.1 eV per atom above the lowest, with another gap and another ranking of the magnetic orders.", "r²SCAN puts the filled 5f levels of protactinium too high and the empty ones too low, which can close a gap, and then makes its magnetic order unreliable.", "Without a U, r²SCAN can turn an insulating sulfide or selenide with moments into a metal, as r²SCAN did GaV₄S₈ in our tests, though most such metals had no gap in HSE06 either.", "r²SCAN can give a metal moments that are too large, or that the real one lacks, and can choose the wrong order.", "r²SCAN puts the magnetic metals Cr, Fe and Co too low in energy beside many of their compounds, so this crystal's energy above the hull may be too high."], "caution": "The crystal's structure or ground state is in some doubt; see the notes after the results.", "values": {"filled_shells": {"Tl 6s": {"electrons_per_atom": 1.9, "centre_eV": -5.6, "lower_mark_eV": -7.2, "upper_mark_eV": -3.1}, "Tl 6p": {"electrons_per_atom": 0.8, "centre_eV": null, "lower_mark_eV": null, "upper_mark_eV": -1.9}, "Co 3d": {"electrons_per_atom": 7.7, "centre_eV": -2.47, "lower_mark_eV": -4.7, "upper_mark_eV": -0.9}, "Pa 6d": {"electrons_per_atom": 2.8, "centre_eV": null, "lower_mark_eV": null, "upper_mark_eV": -1.5}, "Pa 5f": {"electrons_per_atom": 1.8, "centre_eV": -1.9, "lower_mark_eV": -4.5, "upper_mark_eV": -0.2}, "S 3p": {"electrons_per_atom": 4.4, "centre_eV": -4.15, "lower_mark_eV": -5.9, "upper_mark_eV": -2.3}}, "states_at_the_fermi_level_per_eV_per_atom": 0.24, "mean_states_per_eV_per_atom_in_ranges_from_the_fermi_level": {"−1.5 to 0 eV": 0.37, "−0.3 to 0 eV": 0.34, "0 to 0.3 eV": 0.24, "0 to 1.5 eV": 1.44}, "shares_at_the_fermi_level_percent": {"Co 3d": 43, "Pa 5f": 28, "Pa 6d": 12, "S 3p": 10, "Tl 6p": 3, "the rest": 4}, "states_at_the_fermi_level_per_eV_per_atom_of_its_element": {"Tl 6s": 0.002, "Tl 6p": 0.039, "Co 3d": 0.62, "Pa 6d": 0.17, "Pa 5f": 0.4, "S 3p": 0.051}}, "structure": {"cell": {"a": 3.804, "b": 14.631, "c": 10.099}, "sites": [["Tl", "4c", 0, 0.2535, 0.25], ["Co", "4c", 0, 0.5332, 0.25], ["Pa", "4a", 0, 0, 0], ["S", "4c", 0, 0.9378, 0.25], ["S", "8f", 0, 0.3757, 0.5669]], "relaxed_in": "r²SCAN", "starting_structure": "a calculated one from the Alexandria database"}, "ground_state": {"method": "r²SCAN", "program": "our DFT code", "energy_above_hull_meV_per_atom": 1, "magnetic_order": "ferrimagnetic", "kind_of_order_is_decided_in_this_method": false}, "notes_on_the_results": {"notes": ["Part of Tl 6p lies far down, among the s bands, which pull its lower mark down to −13.6 eV, and can pull its centre too, which comes out at −5.76 eV, so neither is given as a value.", "Part of Pa 6d lies far down, among the s bands, which pull its lower mark down to −13.9 eV, and can pull its centre too, which comes out at −5.38 eV, so neither is given as a value.", "Within 1.5 eV of the Fermi level the density of states, per eV and atom and averaged over about 0.1 eV, is highest (2.73) at +1.10 eV. Within 1.5 eV of the Fermi level it is lowest (0.15) at −0.55 eV.", "The remaining notes are on the crystal's structure and ground state.", "The ground state's moments on protactinium are the spins alone, without the orbital moments that spin–orbit coupling brings. The real moments on protactinium, and their order, may be quite different, or they may vanish.", "The magnetic order is undecided, since the lowest states are too close to rank with confidence."]}, "run_times": {"this_property": ["Our DFT code, r²SCAN single point with density of states (12 atoms, 400 k-points, 2,268-point k-mesh for the density of states, spin-polarised): 3.3 min on 16 vCPUs (Intel Xeon)."]}}